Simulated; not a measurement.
{"material": "Zr on BeTe(001)", "family": "semiconductors under one contact", "design": {"semiconductor": "BeTe", "face": "(001)", "contact": "Zr"}, "name": "Zr on BeTe(001)", "semiconductor": "BeTe", "semiconductor_face": "(001)", "contact": "Zr", "contact_structure": "hcp", "contact_space_group": "P6_3/mmc", "spin": "none, so any magnetic order is left out", "terminating_element": null, "segregated_element": null, "method": "Periodic cells of alternating semiconductor and contact, each with two interfaces and its own orientation of the contact, which takes the strain. The learned potential PET-MAD chose each cell's endings and arrangement. Our DFT code then relaxed all but the semiconductor's middle in r²SCAN (PAW, 480 eV). A barrier joins r²SCAN's Fermi level to the bulk's HSE06 band edges through the electrostatic potential in that middle, with spin–orbit coupling in the valence edge. It and the interface energy are means of the cell's two interfaces. The interface energy is against the bulk semiconductor and the strained contact, whose strain energy is the learned potential's, at the chemical potentials given, which are in the middle of any range that is left free, and against the pure element for any added atoms. That with no reservoir has each cell at the potentials that favour it least, of those that the two crystals allow. A relaxation has settled once its forces are under 0.12 eV/Å and the next step promises under 0.03 eV, or once they are under 0.35 eV/Å and two steps have gained under 0.03 eV.", "check_against_measurements": {"summary": "The calculated electron barriers were compared with 84 published values, for cleanly laid metals and a few silicides on 16 semiconductors, and their difference between two semiconductors under one contact was 0.42 eV off (root mean square), or 0.38 eV without two partly finished cases. Diamond, SiC, GaN and ZnO were then set aside, as their barriers had been 0.6 to 1.2 eV off in separate checks of changing the contact, and on the other eleven it was 0.30 eV off, against 0.58 eV for predicting none, with barriers that were 0.16 eV too low on average, and nearly 0.4 eV on ZnS, ZnTe and CdTe. The difference between two contacts on one III–V crystal was worse than predicting none, and so was that between two nitrides or other such compounds on Si or Ge. On Ge, counting a later comparison, six of the seven contacts that were calculated under 0.35 eV measure 0.49 to 0.60. The ordered alloys, InAs, GaSb, AlSb, AlP, BP, BAs, BeTe, CdSe, the polar faces of CdS, compound contacts on any of these but Si and Ge, hole barriers, interface energies and the effect of changing the face are unchecked.", "properties": {"electron barrier": {"bar": "missed, with an error in a change of 0.42 eV, against a bar of 0.40 and 1.50 for predicting no change, once two partly finished cases are counted", "least_change_taken_as_resolved": "0.45 eV"}}, "failed": {"a barrier's change between two contacts on one III–V crystal": "an error in a change of 0.22 eV, against a bar of 0.40 and 0.17 for predicting no change", "a barrier's change between two nitrides or other such compounds on Si or Ge": "an error in a change of 0.36 eV, against a bar of 0.40 and 0.26 for predicting no change"}}, "notes": ["every interface is clean and at 0 K; the search lets the outer 3 to 4 Å of each crystal mix, which for a reactive metal can take up most or all of the contact, as that may be only 11 Å thick", "the search is short and can miss the lowest arrangement, and the barriers have no image lowering or band bending", "the k-mesh is shifted to leave out the zone's centre, so states at a band's very edge aren't sampled; a negative barrier means that the Fermi level lies in the band, and its size is rough", "VASP supplied the band edges' small steps from the k-mesh to the true extrema, and the spin–orbit shift"], "caution": "Some of these results are doubtful; see the notes after them.", "electron_barrier_eV": 1.89, "hole_barrier_eV": 0.52, "hse06_band_gap_eV": 2.41, "interface_energy_J_per_m2": -0.39, "interface_energy_with_no_reservoir_J_per_m2": 0.01, "values_are": "means over the cells", "cells_without_a_result": 0, "barrier_standard_error_eV": 0.26, "barrier_standard_error_is": "from the difference between a cell's two interfaces", "chemical_potentials_against_the_elements_eV": {"Be": -0.47, "Te": -0.47, "Zr": 0.0}, "cells": [{"contact_face": "(0001)", "contact_strains_percent": [4.7, 0.7], "area_angstrom2": 48.1, "formula": "Be23Te29Zr25", "electron_barrier_eV": 1.81, "hole_barrier_eV": 0.6, "interface_energy_J_per_m2": -0.54, "rough_electron_barriers_at_the_semiconductors_upper_and_lower_faces_from_the_field_in_its_middle_eV": [2.32, 1.3], "k_mesh": [6, 4, 1], "largest_force_eV_per_angstrom": 0.118, "relaxation_settled": true, "thickest_mixed_layer_angstrom": 2.9, "contact_atoms": 25, "contact_atoms_over_3.6_angstrom_from_the_semiconductors": 10, "structure_from_the_learned_potential": {"lattice_angstrom": [[4.002, 4.002, 0.0], [-8.005, 4.002, 0.0], [-4.759, 0.24, 38.358]], "species": ["Zr", "Zr", "Zr", "Zr", "Zr", "Te", "Te", "Zr", "Te", "Zr", "Be", "Be", "Te", "Te", "Te", "Be", "Be", "Be", "Te", "Te", "Te", "Be", "Be", "Be", "Te", "Te", "Te", "Be", "Be", "Be", "Te", "Te", "Te", "Be", "Be", "Be", "Te", "Te", "Te", "Be", "Be", "Be", "Te", "Te", "Te", "Be", "Be", "Be", "Te", "Te", "Te", "Be", "Be", "Te", "Te", "Zr", "Be", "Zr", "Zr", "Te", "Te", "Te", "Zr", "Zr", "Zr", "Zr", "Zr", "Zr", "Zr", "Zr", "Zr", "Zr", "Zr", "Zr", "Zr", "Zr", "Zr"], "cartesian_positions_angstrom": [[0.988, 2.215, -14.265], [-3.905, 7.092, -14.178], [-2.289, 1.412, -14.122], [-4.594, 3.916, -14.01], [-1.361, 4.577, -13.903], [-0.614, 2.281, -11.763], [-0.192, 6.073, -11.663], [-6.4, 4.365, -11.479], [-3.86, 5.797, -11.515], [1.867, 3.731, -11.457], [-1.968, 5.88, -9.86], [-5.988, 6.0, -9.525], [-1.984, 3.895, -8.586], [2.0, 4.086, -8.495], [-6.005, 3.902, -8.442], [-0.066, 4.016, -7.112], [-3.868, 4.004, -7.077], [3.962, 4.001, -7.04], [-4.007, 5.997, -5.668], [0.004, 2.013, -5.675], [0.005, 6.004, -5.672], [-2.001, 2.001, -4.245], [-2.001, 6.004, -4.245], [2.001, 2.001, -4.245], [-2.001, 4.002, -2.83], [-6.004, 4.002, -2.83], [2.001, 4.002, -2.83], [0.0, 0.0, -1.415], [0.0, 4.002, -1.415], [-4.002, 4.002, -1.415], [0.0, 2.001, 0.0], [0.0, 6.004, 0.0], [-4.002, 6.004, 0.0], [-2.001, 6.004, 1.415], [2.001, 2.001, 1.415], [-2.001, 2.001, 1.415], [-6.004, 4.002, 2.83], [2.001, 4.002, 2.83], [-2.001, 4.002, 2.83], [0.0, 4.002, 4.245], [-4.002, 4.002, 4.245], [0.0, 0.0, 4.245], [-0.022, 5.997, 5.658], [-3.991, 6.007, 5.651], [0.008, 1.999, 5.658], [-2.016, 1.999, 7.081], [2.034, 2.109, 7.069], [-2.026, 5.895, 7.104], [-5.956, 4.01, 8.469], [1.881, 4.033, 8.497], [-1.955, 3.947, 8.537], [-0.109, 0.272, 9.634], [-3.89, 3.835, 9.869], [-3.905, 6.099, 11.069], [-0.072, 2.102, 11.227], [-5.995, 4.162, 11.558], [-3.576, 3.651, 12.165], [-4.24, 5.76, 13.911], [0.367, 1.608, 13.997], [-2.144, 3.592, 14.19], [2.009, 3.97, 14.403], [-5.801, 3.318, 14.329], [-1.22, 5.15, 16.514], [-4.262, 4.227, 16.649], [-1.89, 1.875, 16.668], [-3.657, 7.514, 16.67], [1.265, 2.608, 16.912], [-3.806, 2.446, 19.13], [-0.648, 3.346, 19.179], [-6.188, 4.816, 19.266], [-3.002, 5.701, 19.138], [2.643, 4.091, 19.26], [-1.232, 5.104, 21.665], [-1.965, 1.863, 21.689], [-3.554, 7.52, 21.829], [-4.41, 4.329, 21.729], [1.257, 2.666, 21.854]]}, "structure_relaxed_in_r2scan": {"lattice_angstrom": [[4.002, 4.002, 0.0], [-8.005, 4.002, 0.0], [-4.874, 0.256, 38.321]], "species": ["Zr", "Zr", "Zr", "Zr", "Zr", "Te", "Te", "Zr", "Te", "Zr", "Be", "Be", "Te", "Te", "Te", "Be", "Be", "Be", "Te", "Te", "Te", "Be", "Be", "Be", "Te", "Te", "Te", "Be", "Be", "Be", "Te", "Te", "Te", "Be", "Be", "Be", "Te", "Te", "Te", "Be", "Be", "Be", "Te", "Te", "Te", "Be", "Be", "Be", "Te", "Te", "Te", "Be", "Be", "Te", "Te", "Zr", "Be", "Zr", "Zr", "Te", "Te", "Te", "Zr", "Zr", "Zr", "Zr", "Zr", "Zr", "Zr", "Zr", "Zr", "Zr", "Zr", "Zr", "Zr", "Zr", "Zr"], "cartesian_positions_angstrom": [[1.043, 2.216, -14.232], [-3.779, 7.079, -14.28], [-2.163, 1.367, -14.117], [-4.563, 3.85, -14.035], [-1.266, 4.571, -13.901], [-0.605, 2.293, -11.697], [-0.168, 6.062, -11.624], [-6.425, 4.363, -11.538], [-3.85, 5.756, -11.61], [1.877, 3.678, -11.512], [-1.98, 5.882, -9.912], [-6.028, 5.991, -9.525], [-2.006, 3.939, -8.556], [1.98, 4.078, -8.509], [-6.044, 3.912, -8.452], [-0.075, 4.02, -7.1], [-3.898, 4.008, -7.072], [3.931, 3.997, -7.03], [-4.016, 5.996, -5.659], [-0.006, 2.014, -5.671], [0.007, 6.007, -5.67], [-2.001, 2.001, -4.245], [-2.001, 6.004, -4.245], [2.001, 2.001, -4.245], [-2.001, 4.002, -2.83], [-6.004, 4.002, -2.83], [2.001, 4.002, -2.83], [0.0, 0.0, -1.415], [0.0, 4.002, -1.415], [-4.002, 4.002, -1.415], [0.0, 2.001, 0.0], [0.0, 6.004, 0.0], [-4.002, 6.004, 0.0], [-2.001, 6.004, 1.415], [2.001, 2.001, 1.415], [-2.001, 2.001, 1.415], [-6.004, 4.002, 2.83], [2.001, 4.002, 2.83], [-2.001, 4.002, 2.83], [0.0, 4.002, 4.245], [-4.002, 4.002, 4.245], [0.0, 0.0, 4.245], [-0.017, 5.997, 5.659], [-3.997, 6.006, 5.646], [0.005, 2.004, 5.658], [-2.012, 2.009, 7.082], [2.032, 2.114, 7.062], [-2.03, 5.881, 7.086], [-5.954, 4.003, 8.446], [1.901, 4.04, 8.501], [-1.933, 3.953, 8.535], [-0.079, 0.256, 9.634], [-3.897, 3.812, 9.839], [-3.937, 6.105, 11.045], [-0.074, 2.07, 11.281], [-5.988, 4.147, 11.546], [-3.532, 3.668, 12.083], [-4.191, 5.792, 13.88], [0.371, 1.606, 14.045], [-2.108, 3.614, 14.157], [1.99, 3.966, 14.447], [-5.741, 3.327, 14.3], [-1.25, 5.18, 16.488], [-4.257, 4.242, 16.629], [-1.874, 1.909, 16.675], [-3.641, 7.533, 16.646], [1.225, 2.588, 16.961], [-3.809, 2.42, 19.068], [-0.71, 3.426, 19.15], [-6.119, 4.742, 19.214], [-3.016, 5.704, 19.107], [2.722, 4.143, 19.221], [-1.286, 5.142, 21.647], [-2.033, 1.812, 21.694], [-3.571, 7.53, 21.861], [-4.429, 4.312, 21.725], [1.274, 2.601, 21.779]]}}, {"contact_face": "(0001)", "contact_strains_percent": [0.7, -3.1], "area_angstrom2": 80.1, "formula": "Be40Te47Zr51", "electron_barrier_eV": 1.96, "hole_barrier_eV": 0.45, "interface_energy_J_per_m2": -0.24, "rough_electron_barriers_at_the_semiconductors_upper_and_lower_faces_from_the_field_in_its_middle_eV": [2.05, 1.88], "k_mesh": [6, 2, 1], "largest_force_eV_per_angstrom": 0.097, "relaxation_settled": true, "thickest_mixed_layer_angstrom": 2.9, "contact_atoms": 51, "contact_atoms_over_3.6_angstrom_from_the_semiconductors": 22, "structure_from_the_learned_potential": {"lattice_angstrom": [[4.002, 4.002, 0.0], [-12.007, 8.005, 0.0], [1.859, -0.7, 40.39]], "species": ["Zr", "Zr", "Zr", "Zr", "Zr", "Zr", "Zr", "Zr", "Zr", "Be", "Te", "Be", "Zr", "Zr", "Zr", "Zr", "Zr", "Zr", "Te", "Zr", "Zr", "Te", "Te", "Te", "Te", "Be", "Be", "Be", "Te", "Te", "Te", "Te", "Te", "Be", "Be", "Be", "Be", "Be", "Te", "Te", "Te", "Te", "Te", "Be", "Be", "Be", "Be", "Be", "Te", "Te", "Te", "Te", "Te", "Be", "Be", "Be", "Be", "Be", "Te", "Te", "Te", "Te", "Te", "Be", "Be", "Be", "Be", "Be", "Te", "Te", "Te", "Te", "Te", "Be", "Be", "Be", "Be", "Be", "Te", "Te", "Te", "Te", "Te", "Be", "Be", "Be", "Be", "Be", "Te", "Te", "Te", "Te", "Te", "Be", "Be", "Be", "Be", "Te", "Te", "Te", "Te", "Te", "Zr", "Zr", "Zr", "Zr", "Zr", "Zr", "Zr", "Te", "Be", "Zr", "Zr", "Zr", "Zr", "Zr", "Zr", "Zr", "Zr", "Zr", "Zr", "Zr", "Zr", "Zr", "Zr", "Zr", "Zr", "Zr", "Zr", "Zr", "Zr", "Zr", "Zr", "Zr", "Zr", "Zr", "Zr", "Zr"], "cartesian_positions_angstrom": [[-2.682, 8.451, -16.825], [-5.611, 8.091, -16.576], [0.866, 1.258, -16.217], [2.132, 4.008, -16.233], [-3.61, 5.499, -16.48], [-0.455, 6.243, -16.422], [-8.053, 9.583, -16.094], [-1.629, 3.218, -16.132], [-8.866, 6.768, -15.133], [-7.353, 11.455, -14.248], [-5.923, 6.003, -14.563], [-2.009, 5.582, -14.278], [0.134, 4.269, -13.913], [-9.637, 10.098, -13.619], [-1.077, 1.398, -13.613], [-4.108, 3.87, -13.736], [-3.616, 7.572, -13.748], [-6.75, 8.671, -13.385], [-8.344, 5.953, -12.158], [-10.523, 7.74, -11.797], [-1.905, 4.823, -11.542], [0.673, 6.114, -11.585], [-4.449, 5.96, -11.439], [0.275, 2.487, -11.281], [-8.122, 9.562, -11.024], [-1.791, 2.059, -9.721], [-9.968, 10.033, -9.55], [-5.755, 5.985, -9.412], [-10.096, 7.906, -8.544], [-1.976, 4.092, -8.533], [-2.027, 7.842, -8.587], [-5.987, 8.095, -8.506], [2.067, 4.082, -8.38], [-7.977, 7.955, -7.129], [-4.076, 4.019, -7.138], [-3.989, 7.988, -7.09], [-0.015, 4.056, -7.052], [-11.956, 7.997, -6.99], [0.011, 2.029, -5.654], [-8.005, 5.994, -5.669], [-8.018, 9.97, -5.662], [0.004, 6.037, -5.664], [-4.001, 5.987, -5.666], [-6.004, 10.006, -4.245], [-2.001, 6.004, -4.245], [-6.004, 6.004, -4.245], [2.001, 2.001, -4.245], [-2.001, 2.001, -4.245], [-10.006, 8.005, -2.83], [-2.001, 8.005, -2.83], [-6.004, 8.005, -2.83], [2.001, 4.002, -2.83], [-2.001, 4.002, -2.83], [-4.002, 8.005, -1.415], [0.0, 4.002, -1.415], [-4.002, 4.002, -1.415], [-8.005, 8.005, -1.415], [4.002, 4.002, -1.415], [-8.005, 6.004, 0.0], [0.0, 6.004, 0.0], [-4.002, 6.004, 0.0], [-8.005, 10.006, 0.0], [0.0, 2.001, 0.0], [-2.001, 6.004, 1.415], [2.001, 2.001, 1.415], [-2.001, 2.001, 1.415], [-6.004, 6.004, 1.415], [-6.004, 10.006, 1.415], [-2.001, 8.005, 2.83], [2.001, 4.002, 2.83], [-2.001, 4.002, 2.83], [-6.004, 8.005, 2.83], [-10.006, 8.005, 2.83], [0.0, 4.002, 4.245], [-8.005, 8.005, 4.245], [4.002, 4.002, 4.245], [-4.002, 4.002, 4.245], [-4.002, 8.005, 4.245], [-0.018, 5.999, 5.629], [-7.975, 10.009, 5.658], [0.016, 1.996, 5.643], [-4.037, 6.007, 5.672], [-8.011, 6.0, 5.686], [-2.018, 2.015, 6.986], [-9.97, 9.984, 7.026], [-2.022, 6.089, 7.059], [-5.993, 9.909, 7.141], [-6.034, 6.017, 7.186], [2.006, 4.017, 8.407], [-2.006, 3.977, 8.416], [-9.971, 8.022, 8.492], [-2.112, 7.98, 8.528], [-5.974, 8.013, 8.657], [-4.066, 3.954, 9.683], [-0.004, 0.129, 9.745], [-0.002, 3.938, 9.743], [-7.985, 8.188, 9.913], [-7.96, 10.338, 11.329], [-0.104, 5.866, 11.173], [0.168, 2.025, 11.293], [-4.17, 5.606, 11.43], [-8.066, 6.803, 12.022], [-2.13, 6.306, 13.286], [-9.714, 9.315, 13.452], [-5.92, 5.52, 13.768], [-3.081, 3.407, 13.403], [-6.322, 9.955, 13.693], [3.172, 4.436, 13.559], [0.043, 3.949, 13.491], [-4.263, 7.914, 14.379], [-7.852, 7.624, 14.325], [-1.346, 2.591, 15.983], [-11.041, 8.329, 16.053], [-0.435, 5.839, 15.875], [1.764, 3.437, 16.069], [-8.792, 6.221, 16.406], [-8.045, 9.409, 16.204], [-3.613, 5.027, 15.99], [-5.982, 7.242, 16.542], [-2.606, 8.054, 16.812], [-7.65, 7.181, 19.215], [-4.802, 8.4, 19.275], [-9.838, 9.579, 18.809], [-6.762, 10.556, 18.864], [0.064, 3.767, 18.666], [-0.952, 0.693, 18.738], [-2.042, 5.828, 18.611], [-3.218, 2.994, 18.552], [-5.033, 5.51, 18.872], [-8.78, 6.149, 22.101], [-5.893, 6.681, 21.906], [-10.99, 8.398, 21.423], [-7.833, 9.214, 21.422], [-1.197, 2.614, 21.326], [1.971, 3.392, 21.57], [-3.355, 4.886, 21.269], [-0.178, 5.628, 21.221], [-2.45, 7.812, 20.914]]}, "structure_relaxed_in_r2scan": {"lattice_angstrom": [[4.002, 4.002, 0.0], [-12.007, 8.005, 0.0], [1.77, -0.768, 40.351]], "species": ["Zr", "Zr", "Zr", "Zr", "Zr", "Zr", "Zr", "Zr", "Zr", "Be", "Te", "Be", "Zr", "Zr", "Zr", "Zr", "Zr", "Zr", "Te", "Zr", "Zr", "Te", "Te", "Te", "Te", "Be", "Be", "Be", "Te", "Te", "Te", "Te", "Te", "Be", "Be", "Be", "Be", "Be", "Te", "Te", "Te", "Te", "Te", "Be", "Be", "Be", "Be", "Be", "Te", "Te", "Te", "Te", "Te", "Be", "Be", "Be", "Be", "Be", "Te", "Te", "Te", "Te", "Te", "Be", "Be", "Be", "Be", "Be", "Te", "Te", "Te", "Te", "Te", "Be", "Be", "Be", "Be", "Be", "Te", "Te", "Te", "Te", "Te", "Be", "Be", "Be", "Be", "Be", "Te", "Te", "Te", "Te", "Te", "Be", "Be", "Be", "Be", "Te", "Te", "Te", "Te", "Te", "Zr", "Zr", "Zr", "Zr", "Zr", "Zr", "Zr", "Te", "Be", "Zr", "Zr", "Zr", "Zr", "Zr", "Zr", "Zr", "Zr", "Zr", "Zr", "Zr", "Zr", "Zr", "Zr", "Zr", "Zr", "Zr", "Zr", "Zr", "Zr", "Zr", "Zr", "Zr", "Zr", "Zr", "Zr", "Zr"], "cartesian_positions_angstrom": [[-2.722, 8.475, -16.795], [-5.624, 8.078, -16.605], [0.886, 1.222, -16.112], [2.167, 3.973, -16.297], [-3.632, 5.49, -16.466], [-0.566, 6.322, -16.374], [-8.094, 9.546, -16.126], [-1.724, 3.11, -16.13], [-8.867, 6.718, -15.218], [-7.357, 11.348, -14.244], [-5.915, 6.051, -14.557], [-2.045, 5.471, -14.259], [0.178, 4.238, -14.015], [-9.612, 10.158, -13.602], [-1.069, 1.393, -13.61], [-4.204, 3.809, -13.705], [-3.565, 7.578, -13.753], [-6.773, 8.654, -13.394], [-8.383, 5.976, -12.217], [-10.572, 7.766, -11.817], [-1.898, 4.808, -11.612], [0.675, 6.064, -11.605], [-4.428, 5.968, -11.433], [0.252, 2.499, -11.302], [-8.122, 9.531, -11.03], [-1.805, 2.049, -9.719], [-9.976, 10.033, -9.582], [-5.702, 5.996, -9.366], [-10.103, 7.915, -8.551], [-1.985, 4.091, -8.555], [-2.022, 7.87, -8.547], [-5.97, 8.101, -8.475], [2.062, 4.069, -8.389], [-7.967, 7.965, -7.116], [-4.066, 4.023, -7.114], [-3.98, 8.0, -7.06], [-0.02, 4.048, -7.063], [-11.956, 8.005, -6.995], [0.008, 2.031, -5.654], [-8.01, 6.004, -5.66], [-8.015, 9.977, -5.66], [0.004, 6.034, -5.665], [-3.993, 5.995, -5.656], [-6.004, 10.006, -4.245], [-2.001, 6.004, -4.245], [-6.004, 6.004, -4.245], [2.001, 2.001, -4.245], [-2.001, 2.001, -4.245], [-10.006, 8.005, -2.83], [-2.001, 8.005, -2.83], [-6.004, 8.005, -2.83], [2.001, 4.002, -2.83], [-2.001, 4.002, -2.83], [-4.002, 8.005, -1.415], [0.0, 4.002, -1.415], [-4.002, 4.002, -1.415], [-8.005, 8.005, -1.415], [4.002, 4.002, -1.415], [-8.005, 6.004, 0.0], [0.0, 6.004, 0.0], [-4.002, 6.004, 0.0], [-8.005, 10.006, 0.0], [0.0, 2.001, 0.0], [-2.001, 6.004, 1.415], [2.001, 2.001, 1.415], [-2.001, 2.001, 1.415], [-6.004, 6.004, 1.415], [-6.004, 10.006, 1.415], [-2.001, 8.005, 2.83], [2.001, 4.002, 2.83], [-2.001, 4.002, 2.83], [-6.004, 8.005, 2.83], [-10.006, 8.005, 2.83], [0.0, 4.002, 4.245], [-8.005, 8.005, 4.245], [4.002, 4.002, 4.245], [-4.002, 4.002, 4.245], [-4.002, 8.005, 4.245], [-0.014, 6.001, 5.63], [-7.966, 10.007, 5.655], [0.024, 1.997, 5.638], [-4.027, 6.012, 5.676], [-7.996, 5.997, 5.689], [-2.005, 2.014, 6.973], [-9.962, 9.98, 7.016], [-2.009, 6.094, 7.056], [-5.983, 9.906, 7.126], [-6.016, 6.017, 7.184], [2.031, 4.019, 8.388], [-1.986, 3.975, 8.407], [-9.95, 8.021, 8.486], [-2.084, 7.979, 8.544], [-5.95, 8.02, 8.65], [-4.029, 3.958, 9.682], [0.02, 0.118, 9.734], [0.024, 3.938, 9.707], [-7.964, 8.174, 9.897], [-7.959, 10.352, 11.337], [-0.034, 5.821, 11.195], [0.198, 2.042, 11.272], [-4.089, 5.612, 11.43], [-8.029, 6.788, 12.019], [-2.097, 6.321, 13.337], [-9.715, 9.374, 13.463], [-5.843, 5.532, 13.788], [-3.129, 3.44, 13.405], [-6.335, 10.002, 13.728], [3.075, 4.527, 13.5], [0.014, 3.94, 13.517], [-4.271, 7.962, 14.334], [-7.837, 7.654, 14.315], [-1.397, 2.572, 15.993], [-11.07, 8.345, 15.973], [-0.436, 5.858, 15.897], [1.723, 3.424, 16.022], [-8.787, 6.245, 16.35], [-8.077, 9.399, 16.242], [-3.586, 4.999, 15.998], [-5.977, 7.272, 16.518], [-2.66, 8.021, 16.792], [-7.624, 7.132, 19.209], [-4.817, 8.362, 19.192], [-9.928, 9.633, 18.812], [-6.571, 10.656, 18.9], [0.198, 3.89, 18.745], [-0.868, 0.557, 18.831], [-2.023, 5.81, 18.653], [-3.186, 2.982, 18.61], [-5.017, 5.452, 18.817], [-8.86, 6.082, 22.121], [-5.987, 6.759, 21.864], [-11.001, 8.37, 21.477], [-7.989, 9.257, 21.343], [-1.287, 2.594, 21.252], [1.855, 3.432, 21.704], [-3.454, 4.885, 21.279], [-0.299, 5.644, 21.265], [-2.528, 7.815, 20.921]]}}], "notes_on_the_results": {"notes": ["in cells 1 and 2 the two interfaces together are rich in the semiconductor's anions, as the search could choose among a face's endings and add atoms; a real contact with fewer to draw on could have another barrier", "in all of its cells the two crystals have mixed, so the interface isn't abrupt: the barrier there is that of the mixed layer found, and not of the contact's own crystal and face, and the interface energy includes the heat of that reaction, as far as this thin cell and short search let it go", "the search could add or remove atoms at the chemical potentials given, as if from a reservoir, and the interface energy includes what that gained; had the two crystals been their only source, with pure elements left over, the same cells would give 0.01 J/m², or less if those elements reacted in turn"]}, "run_times": ["structure search with the learned potential PET-MAD, 2 runs (77 to 138 atoms): 502 to 808 s each on 16 vCPUs (AMD EPYC).", "r²SCAN relaxation in our DFT code, 2 runs (77 to 138 atoms): 187 to 315 s each on 16 vCPUs (AMD EPYC, Intel Xeon).", "r²SCAN single point in our DFT code (77 atoms): 363 s on 16 vCPUs (AMD EPYC).", "r²SCAN single point in our DFT code (138 atoms): 216 s on 16 vCPUs (AMD EPYC)."]}